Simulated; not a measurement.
{"formula": "BaIr2Ga3", "space_group": "Cmcm", "property": "electric field gradients and quadrupole couplings", "method": {"name": "r²SCAN", "program": "dft", "known_error": "These runs use's own PAW data, which differ from the ground state's."}, "notes": ["The gradients are for atoms at rest. Vzz is the tensor's principal value of largest size. A coupling is the size of eQVzz/h, for the isotope's tabulated quadrupole moment Q (Stone, IAEA, INDC(NDS)-0833, 2021). A site's number counts its element's sites in the structure's order.", "Spin–orbit coupling is left out, which can move the gradients at and beside Ir. In our tests it moved some heavy elements' by next to nothing, and Bi's in Bi₂Se₃ by over half."], "caution": "Some of these results are doubtful; see the notes after them.", "structure": {"cell": {"a": 10.651, "b": 7.756, "c": 5.681}, "sites": [["Ba", "4c", 0, 0.1518, 0.25], ["Ir", "8e", 0.3081, 0, 0], ["Ga", "4c", 0, 0.5771, 0.25], ["Ga", "8g", 0.1992, 0.7803, 0.25]], "relaxed_in": "r²SCAN", "starting_structure": "a calculated one from the Open Quantum Materials Database"}, "values": {"sites": {"Ba": {"Vzz_1e21_V_per_m2": -12.4, "asymmetry": 0.69, "isotope": "137Ba", "quadrupole_coupling_size_MHz": 70.5, "highest_NQR_line_MHz": 38.0}, "Ir": {"Vzz_1e21_V_per_m2": -22.6, "asymmetry": 0.12, "Vzz_axis": "at 47° to its shortest bond (to Ga)", "isotope": "191Ir", "quadrupole_coupling_size_MHz": 446, "highest_NQR_line_MHz": 224}, "Ga1": {"Vzz_1e21_V_per_m2": -8.33, "asymmetry": 0.68, "isotope": "69Ga", "quadrupole_coupling_size_MHz": 34.4, "highest_NQR_line_MHz": 18.5}, "Ga2": {"Vzz_1e21_V_per_m2": 9.55, "asymmetry": 0.99, "isotope": "69Ga", "quadrupole_coupling_size_MHz": 39.5, "highest_NQR_line_MHz": 22.7}}}, "ground_state": {"method": "r²SCAN", "program": "dft", "energy_above_hull_meV_per_atom": 0, "magnetic_order": "none"}, "notes_on_the_results": {"notes": ["Among the atoms of Ir, Vzz lies along 2 different directions.", "By Löwdin's projections in the DFT code, Ir's d orbitals hold 8.11 electrons, and dxy + dx²−y² − (dxz + dyz)/2 − dz² is +0.13, with z along the axis of Vzz. These counts move charge from anions to cations, so they compare only between sites with like neighbours, and to about 0.03 electron. A positive imbalance makes Vzz more positive, but uneven p orbitals, which aren't counted, often outweigh it.", "The gradient at Ir is less sure than the known error says.", "At Ba, Ga1 and Ga2, a coarser mesh of k-points may change the gradient by up to a quarter, or by 0.04 × 10²¹ V/m² where it is small.", "Where the asymmetry is near 1, Vzz's sign and axis say little."]}, "run_times": {"this_property": ["r²SCAN single point with electric field gradients (12 atoms, 768 k-points): 45 s on 4 vCPUs (Intel Xeon).", "r²SCAN single point with electric field gradients on a coarser k-mesh as a check (12 atoms, 420 k-points): 29 s on 4 vCPUs (Intel Xeon).", "r²SCAN single point (12 atoms, 420 k-points): 17 s on 16 vCPUs (AMD EPYC).", "Together these used 9.5 vCPU-minutes."]}}